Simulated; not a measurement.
{"formula": "Li4Ca3Si2N6", "space_group": "C2/m", "property": "orbital make-up of the electronic states", "method": {"name": "r²SCAN, with Löwdin's projections of the states", "program": "our DFT code", "known_error": "In our tests on 61 crystals, our DFT code and VASP agreed within 0.05 eV on a centre and 1 point on a share nine times in ten, but another choice of orbitals often changes a share by 10 to 60% of itself, and typically moves a centre by 0.1 eV, or by 0.3 for an early metal's d and 0.7 for a metal's p."}, "notes": ["Our DFT code projects the states on free atoms' orbitals, made orthogonal by Löwdin's method, and our own script averages over energy, so counts and shares are approximate.", "A shell's centre is the mean energy of the middle 80% of its filled states, over all its element's atoms, and its marks are the means around their 10% and 90% points. Its count includes its share of the bonds, so a formally empty shell has one too.", "What a shell has below the lowest energy that is counted, as in the 2s bands of N, O and F, is left out, so its count can be short.", "Energies are from the valence-band top, and states are counted down to −12 eV. A shell may have gaps between its marks, so its centre is a mean and needn't be a level. Weight in a distant band can pull a mark far out, and the centre too.", "The shares of the highest filled and the lowest empty state are means over any states that are degenerate with them. Those within 0.3 eV can differ, since a flatter band nearby can outweigh that state.", "The rest of the states lies in shells that aren't named, such as most elements' outer s, or in no orbital, as between the atoms. Most metals' empty p shells aren't projected on, so their neighbours' counts and shares take in part of that weight.", "The empty d shell of Ca is projected on for the shares, and not for the counts.", "The d shell of Ca is wide enough to take in part of the neighbours' states, so its weight in the filled states can be too high.", "The remaining notes are on the crystal's structure and ground state.", "The gap in r²SCAN is typically 20 to 30% too narrow, by our tests."], "structure": {"cell": {"a": 5.775, "b": 9.679, "c": 5.958, "beta": 90.55}, "sites": [["Li", "8j", 0.1394, 0.3244, 0.8744], ["Ca", "2a", 0, 0, 0], ["Ca", "4h", 0, 0.1855, 0.5], ["Si", "4i", 0.3818, 0, 0.6693], ["N", "4i", 0.3071, 0, 0.3676], ["N", "8j", 0.2146, 0.3506, 0.2093]], "relaxed_in": "r²SCAN", "starting_structure": "a calculated one from the Materials Project"}, "values": {"filled_shells": {"Si 3p": {"electrons_per_atom": 1.1, "centre_eV": -3.98, "lower_mark_eV": -5.1, "upper_mark_eV": -2.4}, "N 2p": {"electrons_per_atom": 4.7, "centre_eV": -2.27, "lower_mark_eV": -5.0, "upper_mark_eV": -0.7}}, "shares_within_0.3_eV_of_the_valence_band_top_percent": {"N 2p": 92, "Ca 3d": 4, "the rest": 4}, "shares_within_0.3_eV_of_the_conduction_band_bottom_percent": {"Ca 3d": 74, "N 2p": 6, "Si 3p": 4, "the rest": 16}, "shares_of_the_highest_filled_state_percent": {"N 2p": 95, "Ca 3d": 2, "the rest": 3}, "shares_of_the_lowest_empty_state_percent": {"Ca 3d": 75, "N 2p": 6, "Si 3p": 4, "the rest": 15}}, "ground_state": {"method": "r²SCAN", "program": "our DFT code", "energy_above_hull_meV_per_atom": 0, "magnetic_order": "none"}, "run_times": {"this_property": ["Our DFT code, r²SCAN single point with density of states, 2 runs (15 atoms, 5×5×5 k-mesh, 1,210-point k-mesh for the density of states): 17 to 20 s each on 16 vCPUs (AMD EPYC).", "Of these, the runs added for the analysis of the shells (methods run: r²SCAN) used 4.5 vCPU-minutes.", "Of these, the runs added for the analysis of the band edges (methods run: r²SCAN) used 5.3 vCPU-minutes.", "A calculation may also rest on runs that weren't added for it."]}}